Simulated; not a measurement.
{"formula": "MnZr2Se4", "space_group": "C2/m", "property": "surface energy and work function", "of": {"face": "(2 0 1)", "termination": "Se, with Zr at 0.72 Å beneath it as cut"}, "method": {"name": "r²SCAN on a slab", "program": "dft", "known_error": "In our r²SCAN tests on four faces of Fe and Ni, work functions were 0.25 to 1.0 eV too low, and Fe's mean surface energy matched measurement; other magnets' are untested."}, "notes": ["The slab was started in the crystal's magnetic order, and no other was tried at the face.", "The surface stress is rough: in our test on one face of a metal, it went from 0.8 to 1.9 N/m with the mesh and the thickness.", "The moments are sizes, for each element's outermost atoms, however deep those lie. Each is within a sphere whose radius is about 0.4 of its atom's shortest bond, so a change in that bond at the face changes the value by that alone.", "The cut breaks 9.1 Mn–Se (2.69 Å), 4.6 Mn–Zr (3.20 Å), 4.6 Zr–Se (2.70 Å) and 4.6 Zr–Zr (3.61 Å) bonds per nm², for the two new faces together.", "The slab is bare and stoichiometric. A learned potential (PET-OMat) chose its cut and starting positions, from which r²SCAN relaxed it. A reconstruction may have been missed, and no other thickness was tried.", "The remaining notes are on the crystal's structure and ground state.", "Without a U, r²SCAN can turn an insulating sulfide or selenide with moments into a metal, as r²SCAN did GaV₄S₈ in our tests, though most such metals had no gap in HSE06 either.", "r²SCAN can give a metal moments that are too large, or that the real one lacks, and can choose the wrong order."], "structure": {"cell": {"a": 14.277, "b": 3.759, "c": 6.527, "beta": 117}, "sites": [["Mn", "2a", 0, 0, 0], ["Zr", "4i", 0.2517, 0, 0.2373], ["Se", "4i", 0.1175, 0, 0.7833], ["Se", "4i", 0.3765, 0, 0.7083]], "relaxed_in": "r²SCAN", "starting_structure": "a calculated one from the Alexandria database", "slab": {"atoms": 42, "thickness_A": 10.7, "surface_cell": {"a": 3.76, "b": 23.31, "gamma": 90.0}}}, "values": {"surface_energy_J_per_m2": 0.51, "work_function_eV": 4.4, "tensile_surface_stress_averaged_over_directions_N_per_m": 1.3, "outer_atoms_move_out_from_slab_middle_A": {"Se": 0.04}, "moment_within_spheres_of_topmost_atoms_μB": {"Mn": 4.2}, "their_moment_within_spheres_in_the_crystal_μB": {"Mn": 4.16}}, "ground_state": {"method": "r²SCAN", "program": "dft", "energy_above_hull_meV_per_atom": 11, "magnetic_order": "antiferromagnetic"}, "notes_on_the_results": {"notes": ["Another cut of this face gives 0.55 J/m²."]}, "run_times": {"this_property": ["The learned potential PET-OMat, first guess at the structure, which DFT may not use (14 atoms): 9 s on 4 vCPUs (Intel Xeon).", "The learned potential PET-OMat, screening and relaxations of candidate slabs, 3 runs (at most 96 atoms): from 96 s (1 face) to 3.5 min (16 faces) on 16 vCPUs (AMD EPYC), summing to 7.4 min.", "r²SCAN relaxation in a fixed cell (14 atoms, 50 k-points, spin-polarised, cell with vacuum, 6 steps): 2.6 min on 4 vCPUs (AMD EPYC 9R45).", "r²SCAN relaxation in a fixed cell, 2 runs (spin-polarised, cell with vacuum): 91 s (56 atoms, 15 k-points, 5 steps) and 11 min (42 atoms, 20 k-points, 7 steps) on 16 vCPUs.", "r²SCAN relaxation in a fixed cell (42 atoms, 20 k-points, spin-polarised, cell with vacuum, 6 steps): 7 s on one H100 GPU.", "r²SCAN single point (14 atoms, 120 k-points, spin-polarised, cell with vacuum): 4.6 min on 4 vCPUs (Intel Xeon 6975P-C).", "r²SCAN single point, 4 runs (spin-polarised): from 84 s (14 atoms, 720 k-points) to 5.3 min (42 atoms, 45 k-points, cell with vacuum) on 16 vCPUs, summing to 14 min.", "r²SCAN single point, 2 runs (spin-polarised): 6 s (42 atoms, 45 k-points, cell with vacuum) and 9 s (28 atoms, 440 k-points) on one H100 GPU.", "Together these used 9.4 vCPU-hours and 23 s of an H100.", "These runs were for 4 cuts of its faces together."]}}